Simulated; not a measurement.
{"formula": "SmScSi", "space_group": "I4/mmm", "property": "shifts of the vibrations at Γ with pressure", "method": {"name": "harmonic modes at Γ, from force constants by displacements in r²SCAN, in cells with 2% less and more volume, with the shape and atoms relaxed, in the same magnetic order", "program": "Our DFT code, with our own scripts for the modes and their slopes", "known_error": "In our only test on a metal, Sb, the slope was nearly twice the measured one, while in 14 insulators without moments, half of 62 measured slopes, all under 10 cm⁻¹ per GPa, were met within 0.4."}, "notes": ["A Grüneisen parameter is −d ln ν/d ln V, and a slope is that times the frequency over the bulk modulus, both at zero pressure and 0 K.", "In our tests, two codes' Grüneisen parameters differed by up to 0.15 for lines above 170 cm⁻¹, and mostly by up to 0.4 for those from 90 to 150, and none under 90 was compared. For a line near 90 cm⁻¹ that pressure softens fast, they were −5.9 and −4.4.", "In our tests on 20 non-magnetic metals in r²SCAN, 1.5 times the k-points along each axis changed the highest line's Grüneisen parameter by 3% or less in 18, and by 10 and 14% in the other two.", "The k-points can move a metal's low modes far: in our tests a denser mesh raised one by half in one metal, and made a large imaginary one real in another.", "Our tests of these vibrations against measurement had no crystal with a partly filled 4f shell in the core.", "The remaining notes are on the crystal's structure and ground state.", "Sm is calculated as trivalent, with its 4f electrons held in the core, so their moment and levels are left out. Its PAW file is pslibrary's, regenerated with an added f projector that was set by agreement with VASP.", "r²SCAN can give a metal moments that are too large, or that the real one lacks, and can choose the wrong order."], "caution": "Some of these results are doubtful; see the notes after them.", "values": {"highest_mode_slope_cm-1_per_GPa": 5.9, "highest_mode_gruneisen_parameter": 1.64, "least_gruneisen_parameter_of_modes_from_50_cm-1": 0.7, "modes": [{"frequency_cm-1": 93, "symmetry": "Eg", "allowed_in": "Raman", "gruneisen_parameter": 0.9, "slope_cm-1_per_GPa": 1.2, "kinetic_energy_and_motion": "Sm 94%"}, {"frequency_cm-1": 117, "symmetry": "A1g", "allowed_in": "Raman", "gruneisen_parameter": 1.3, "slope_cm-1_per_GPa": 2.1, "kinetic_energy_and_motion": "Sm 100%"}, {"frequency_cm-1": 129, "symmetry": "Eu", "allowed_in": "infrared", "gruneisen_parameter": 1.4, "slope_cm-1_per_GPa": 2.5, "kinetic_energy_and_motion": "Sc 61%, Sm 30%"}, {"frequency_cm-1": 134, "symmetry": "B2u", "allowed_in": "neither Raman nor infrared", "gruneisen_parameter": 0.7, "slope_cm-1_per_GPa": 1.3, "kinetic_energy_and_motion": "Sc 100%; stretches Sc–Si"}, {"frequency_cm-1": 169, "symmetry": "A2u", "allowed_in": "infrared", "gruneisen_parameter": 1.3, "slope_cm-1_per_GPa": 3.0, "kinetic_energy_and_motion": "Sc 53%, Sm 32%, Si 15%"}, {"frequency_cm-1": 224, "symmetry": "Eg", "allowed_in": "Raman", "gruneisen_parameter": 1.79, "slope_cm-1_per_GPa": 5.4, "kinetic_energy_and_motion": "Si 94%"}, {"frequency_cm-1": 235, "symmetry": "Eu", "allowed_in": "infrared", "gruneisen_parameter": 1.12, "slope_cm-1_per_GPa": 3.5, "kinetic_energy_and_motion": "Si 69%, Sc 29%"}, {"frequency_cm-1": 258, "symmetry": "Eu", "allowed_in": "infrared", "gruneisen_parameter": 1.19, "slope_cm-1_per_GPa": 4.1, "kinetic_energy_and_motion": "Sc 89%; stretches Sc–Si"}, {"frequency_cm-1": 260, "symmetry": "A2u", "allowed_in": "infrared", "gruneisen_parameter": 1.71, "slope_cm-1_per_GPa": 6.0, "kinetic_energy_and_motion": "Si 72%, Sc 27%; stretches Sc–Si"}, {"frequency_cm-1": 269, "symmetry": "A1g", "allowed_in": "Raman", "gruneisen_parameter": 1.64, "slope_cm-1_per_GPa": 5.9, "kinetic_energy_and_motion": "Si 100%; stretches Sc–Si"}], "bulk_modulus_GPa": 74, "percent_change_of_axes_for_1_percent_of_volume": {"a": 0.36, "c": 0.28}}, "structure": {"cell": {"a": 4.26, "c": 15.724}, "sites": [["Sm", "4e", 0, 0, 0.1776], ["Sc", "4c", 0, 0.5, 0], ["Si", "4e", 0, 0, 0.3765]], "relaxed_in": "r²SCAN", "starting_structure": "a measured one from the Crystallography Open Database"}, "ground_state": {"method": "r²SCAN", "program": "our DFT code", "energy_above_hull_meV_per_atom": 0, "magnetic_order_without_4f_moments": "ferromagnetic"}, "notes_on_the_results": {"notes": ["If it's really a metal, free electrons largely hide the infrared lines.", "A separate calculation of its harmonic spectrum, by frozen waves, found no imaginary mode at its own wavevectors."]}, "run_times": {"this_property": ["Our DFT code, r²SCAN relaxation in a fixed cell, 5 runs (6 atoms, 800 k-points, spin-polarised): from 16 s (1 step) to 28 s (4 steps) on 16 vCPUs (AMD EPYC), summing to 1.8 min.", "Our DFT code, r²SCAN finite-difference Γ-point phonons with their ground state, 3 runs (6 atoms, 800 k-points, spin-polarised): 3.2 to 3.5 min each on 16 vCPUs (Intel Xeon), summing to 10 min.", "Together these used 3.2 vCPU-hours."]}}